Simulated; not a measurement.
{"formula": "CaLaMg", "space_group": "P4/nmm", "property": "plasma frequency and Fermi velocity", "method": {"name": "r²SCAN", "program": "The DFT code and BoltzTraP2 26.3.1", "known_error": "In our tests on 28 metals, its plasma frequencies missed the measured ones by 13% in the median and were mostly too high, most of all in the magnets Fe and FeSn, at 1.7 and 2.6 times the measured."}, "notes": ["BoltzTraP2 interpolated the bands from 110 irreducible k-points. The sums over the Fermi surface are at 300 K, without spin–orbit coupling. The plasma frequency is Drude's, unscreened. All electrons are taken to have one mean free path λ, which isn't calculated. Correlations that make electrons heavier are left out.", "These are the figures of the magnetic order that is given, and can change much with that order."], "caution": "The crystal's structure or ground state is in some doubt; see the notes after the results.", "structure": {"origin_choice": 2, "cell": {"a": 3.976, "c": 13.065}, "sites": [["Ca", "2c", 0.25, 0.25, 0.1052], ["La", "2c", 0.25, 0.25, 0.4074], ["Mg", "2c", 0.25, 0.25, 0.7448]], "relaxed_in": "r²SCAN", "starting_structure": "a calculated one from the Alexandria database"}, "values": {"plasma_frequency_eV": 3.06, "rms_fermi_velocity_1e5_m_per_s": 3.93, "resistivity_times_mean_free_path_1e-16_ohm_m2": 22.2, "lowest_plasma_frequency_eV": 3.04, "highest_plasma_frequency_eV": 3.08, "resistivity_times_mean_free_path_along_best_axis_1e-16_ohm_m2": 22.1, "resistivity_times_mean_free_path_along_worst_axis_1e-16_ohm_m2": 22.5, "spin_polarisation_of_current_percent": -10}, "ground_state": {"method": "r²SCAN", "program": "dft", "energy_above_hull_meV_per_atom": 25, "magnetic_order": "ferromagnetic", "kind_of_order_is_decided_in_this_method": false}, "notes_on_the_results": {"notes": ["The plasma frequency is 3.04 eV in the ab plane and 3.08 along c, with a root mean square of 3.06.", "The resistivity times λ is 22.1 × 10⁻¹⁶ Ω m² in the ab plane and 22.5 along c, with a harmonic mean of 22.2.", "The mean plasma frequency is 2.04 eV for the majority spin and 2.27 eV for the minority spin, which add in squares. In these sums the two spins have 0.42 and 0.38 states per eV and atom, with root-mean-square velocities of 3.63 and 4.24 × 10⁵ m/s. With one relaxation time, the current's spin polarisation is 10%, in favour of the minority spin.", "The remaining notes are on the crystal's structure and ground state.", "The magnetic order is undecided, since the lowest states are too close to rank with confidence. DFT often gives a metal weak moments that the real one lacks, so this one's may not be real."]}, "run_times": {"this_property": ["r²SCAN single point with band energies, 3 runs (6 atoms, 484 k-points, spin-polarised): from 21 s (bands at 56 k-points) to 34 s (bands at 320 k-points) on 16 vCPUs (AMD EPYC), summing to 76 s.", "BoltzTraP2, band interpolation and Boltzmann transport, 2 runs (6 atoms, 11 bands): 4 s (56 irreducible k-points) and 4 s (110 irreducible k-points) on 4 vCPUs (Intel Xeon).", "Together these used 21 vCPU-minutes."]}}